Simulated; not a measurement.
{"formula": "Ba2RuH6", "space_group": "Fm-3m", "property": "Seebeck coefficient against doping and temperature", "of": {"carriers": "electrons"}, "method": {"name": "Boltzmann equation at a constant relaxation time, on r²SCAN's bands with spin–orbit coupling", "program": "The DFT code and BoltzTraP2 26.3.1", "known_error": "In our only tests with gaps over 1 eV in r²SCAN, on three oxides and TiCoSb, whose gaps reach 2.2 eV, it fell short of all 14 measured coefficients, typically by a third."}, "notes": ["BoltzTraP2 interpolated the bands from 91 k-points that symmetry leaves distinct, and misses further points near the edges by about 1 meV.", "Each mass is that of one parabolic band with as many electrons and the same conductivity or Seebeck coefficient.", "While one sign of carrier conducts, the coefficient depends on how the relaxation time changes with energy, and not on its length. The second set of values has scattering in proportion to the density of states, which in doped crystals missed measurements by more, nearly always falling short, and sometimes had the wrong sign.", "Doping only moves the Fermi level in the static crystal's bands, which is crude at 10²¹ per cm³. Phonon drag and polarons are left out, and whether the crystal can be so doped or so heated isn't calculated.", "The remaining notes are on the crystal's structure and ground state.", "The gap in r²SCAN is typically 20 to 30% too narrow, by our tests."], "caution": "Some of these results are doubtful; see the notes after them.", "values": {"net_doping_per_cm3": [1e+18, 1e+19, 1e+20, 1e+21], "seebeck_coefficient_microvolt_per_K": {"300 K": [-671, -473, -278, -102], "600 K": [-742, -544, -346, -151], "900 K": [-774, -576, -378, -179]}, "seebeck_coefficient_with_scattering_by_density_of_states_microvolt_per_K": {"300 K": [-621, -424, -235, -99], "600 K": [-728, -530, -335, -156], "900 K": [-776, -578, -380, -188]}, "conductivity_over_relaxation_time_1e18_per_ohm_m_s": {"300 K": [0.024, 0.24, 2.4, 24], "600 K": [0.024, 0.24, 2.4, 23], "900 K": [0.023, 0.23, 2.3, 23]}, "fermi_level_above_the_conduction_band_bottom_eV": {"300 K": [-0.14, -0.08, -0.01, 0.08], "600 K": [-0.32, -0.21, -0.08, 0.07], "900 K": [-0.53, -0.35, -0.17, 0.04]}, "conductivity_mass_in_electron_masses": {"300 K": [1.2, 1.2, 1.2, 1.2], "600 K": [1.2, 1.2, 1.2, 1.2], "900 K": [1.2, 1.2, 1.2, 1.2]}, "seebeck_mass_in_electron_masses": {"300 K": [3.9, 3.9, 4.0, 3.7], "600 K": [3.4, 3.4, 3.4, 3.1], "900 K": [2.9, 2.9, 2.9, 2.7]}, "highest_power_factor_over_relaxation_time_1e10_W_per_m_K2_s": {"300 K": 28, "600 K": 54, "900 K": 73}, "doping_at_that_power_factor_per_cm3": {"300 K": 5e+20, "600 K": 8e+20, "900 K": 1e+21}, "seebeck_coefficient_at_that_power_factor_microvolt_per_K": {"300 K": -149, "600 K": -170, "900 K": -179}, "gap_of_these_bands_eV": 2.1}, "structure": {"cell": {"a": 8.031}, "sites": [["Ba", "8c", 0.25, 0.25, 0.25], ["Ru", "4a", 0, 0, 0], ["H", "24e", 0.2151, 0, 0]], "relaxed_in": "r²SCAN", "starting_structure": "a calculated one from the Materials Project"}, "ground_state": {"method": "r²SCAN", "program": "dft", "energy_above_hull_meV_per_atom": 0, "magnetic_order": "none"}, "notes_on_the_results": {"notes": ["The bands have a gap of 2.10 eV, against a gap of 2.15 eV without spin–orbit coupling.", "Within 0.3 eV of their bottom, the conduction bands have minima at X (3 valleys). Valleys with a barrier of under 15 meV between them count as one.", "The highest power factor is sought among the dopings of 10¹⁷ to 10²¹ per cm³ that give the coefficient the carriers' own sign, and leave the Fermi level within 0.5 eV of the gap. At 900 K it is still rising at one of those limits."]}, "run_times": {"this_property": ["r²SCAN+SOC single point with band energies (9 atoms, 4×4×4 k-mesh, bands at 20 k-points): 12 s on 4 vCPUs (Intel Xeon).", "r²SCAN+SOC single point with band energies, 2 runs (9 atoms, 4×4×4 k-mesh): 5 s (bands at 41 k-points) and 9 s (bands at 70 k-points) on 16 vCPUs (AMD EPYC).", "BoltzTraP2, band interpolation and Boltzmann transport (9 atoms, 5 bands, 91 irreducible k-points): 5 s on 4 vCPUs (AMD EPYC).", "BoltzTraP2, band interpolation and search for valleys (9 atoms, 5 bands, 91 irreducible k-points): 4 s on 4 vCPUs (AMD EPYC).", "Together these used 5.1 vCPU-minutes."]}}